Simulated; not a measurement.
{"formula": "FrKNaBi", "space_group": "P-3m1", "property": "Bader charges", "method": {"name": "r²SCAN+rVV10, with Bader's analysis of the density", "program": "our DFT code", "known_error": "In our tests on over 100 crystals, our DFT code's and VASP's mean charges of an element differed by 0.01 e in the median, and by about 0.3 e at most, in perchlorates, where our DFT code's match a calculation with all the electrons."}, "notes": ["A Bader charge is not an oxidation state: in a salt it's usually smaller, and in an alloy it also counts how the atoms share the space.", "Our own script averages the atoms' charges, and gives any maximum of the density on a bond between two like atoms of a non-metal or metalloid to those atoms.", "The values leave out spin–orbit coupling.", "The remaining notes are on the crystal's structure and ground state.", "Nearly all the compounds of Fr from which the hull is built are copies of like elements' compounds, so a missing competing phase is likelier than usual.", "Without spin–orbit coupling, the gap in r²SCAN+rVV10 of a compound of Pb, Bi or Po can be far wider than the real one, as it is in PbTe and Bi₂Te₃.", "With spin–orbit coupling a gap in r²SCAN+rVV10 is usually too narrow, so it needn't be nearer the real one than the gap without."], "values": {"mean_charges_e": {"Fr": 0.59, "K": 0.7, "Na": 0.74, "Bi": -2.03}, "mean_basin_volumes_Å3": {"Fr": 50.3, "K": 26.7, "Na": 14.8, "Bi": 81.5}}, "structure": {"cell": {"a": 5.763, "c": 12.229}, "sites": [["Fr", "2d", "1/3", "2/3", 0.0976], ["K", "2d", "1/3", "2/3", 0.4212], ["Na", "2c", 0, 0, 0.2862], ["Bi", "2d", "1/3", "2/3", 0.724]], "relaxed_in": "r²SCAN+rVV10", "starting_structure": "a guess, made by putting other elements into another crystal's structure, with its cell estimated from like compounds, by learned potentials and a fit to DFT's volumes"}, "ground_state": {"method": "r²SCAN+rVV10", "program": "our DFT code", "energy_above_hull_meV_per_atom": 11, "magnetic_order": "none"}, "run_times": {"this_property": ["Our DFT code, r²SCAN+rVV10 single point with Bader charges (8 atoms, 144 k-points): 56 s on 4 vCPUs (Intel Xeon)."]}}